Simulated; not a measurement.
{"formula": "BaYbCdSbP", "space_group": "Cmc2_1", "property": "band gap", "method": {"name": "HSE06, without phonons or spin–orbit coupling, but for the values that name the coupling", "program": "dft", "known_error": "In our tests on two compounds of divalent ytterbium, HSE06's gap without spin–orbit coupling was 0.3 and 0.85 eV narrower than the measured one."}, "notes": ["HSE06's band edges were sought on its k-mesh, at points where the ground state's bands lie at or near their edges, and where its own levels pointed to a narrower gap. So a place that symmetry doesn't fix is usually taken from those bands, and is only rough.", "The change that spin–orbit coupling makes to the gap is from HSE06 made self-consistent with it.", "HSE06 puts ytterbium's filled 4f levels too high, so a gap that starts from them is too narrow, and far too narrow with the coupling.", "Coordinates of k are in the reciprocal axes of the conventional cell.", "The remaining notes are on the crystal's structure and ground state.", "r²SCAN binds trivalent Yb too weakly, by about 0.6 eV for each Yb atom beyond its usual error, and divalent YbCl₂ by 0.4, in our tests against measurement."], "caution": "The crystal's structure or ground state is in some doubt; see the notes after the results.", "values": {"band_gap_eV": 0.59, "gap_type": "indirect", "valence_top_at": "Γ", "conduction_bottom_at": "zone-boundary point k = (0, 1, 0)", "least_direct_gap_eV": 0.88, "least_direct_gap_at": "near k = (0, 0.34, 0)", "band_gap_with_spin_orbit_eV": 0.47, "least_direct_gap_with_spin_orbit_eV": 0.71}, "structure": {"cell": {"a": 4.421, "b": 18.488, "c": 7.07}, "sites": [["Ba", "4a", 0, 0.1864, 0], ["Yb", "4a", 0, 0.0204, 0.2928], ["Cd", "4a", 0, 0.4099, 0.1348], ["Sb", "4a", 0, 0.1676, 0.5035], ["P", "4a", 0, 0.4509, 0.5061]], "relaxed_in": "r²SCAN+rVV10", "starting_structure": "a calculated one from the Open Quantum Materials Database"}, "ground_state": {"method": "r²SCAN+rVV10", "program": "dft", "energy_above_hull_meV_per_atom": 44, "band_gap_eV": 0.0, "band_gap_with_spin_orbit_eV": 0.0, "magnetic_order": "none"}, "notes_on_the_results": {"notes": ["The structure was relaxed as a metal's, since r²SCAN+rVV10 leaves it no gap.", "The remaining notes are on the crystal's structure and ground state.", "r²SCAN puts ytterbium's filled 4f states too high, which often closes a gap. In that functional the crystal's electrons nearly fill whole bands, so the real one may well be a semiconductor.", "Spin–orbit coupling takes the ground state's density of states at the Fermi level from 0.18 to 2.98 per eV per atom. So large a change may come from a sharp peak, and is then unreliable."]}, "run_times": {"this_property": ["HSE06 single point with band energies, 8 runs (10 atoms): from 2.6 min (36 k-points, bands at 6 k-points) to 6.2 min (48 k-points, bands at 11 k-points) on 16 vCPUs, summing to 35 min.", "HSE06+SOC single point with band energies, 2 runs (10 atoms, 36 k-points): 5.4 min (bands at 1 k-point) and 7.5 min (bands at 4 k-points) on 32 vCPUs (Intel Xeon).", "Together these used 16 vCPU-hours."]}}